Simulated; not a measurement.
{"formula": "C14H22", "space_group": "P2_1/c", "property": "band gap", "method": {"name": "HSE06, without phonons or spin–orbit coupling, but for the values that name the coupling", "program": "dft", "known_error": "In our tests on crystals of molecules or rare-gas atoms, HSE06's gap was 2 to 4.6 eV narrower than our G₀W₀'s and 3.8 narrower than one measured band gap, though 0.3 above one edge of absorption."}, "notes": ["Coordinates of k are in the reciprocal axes of the conventional cell."], "values": {"band_gap_eV": 5.39, "gap_type": "indirect", "valence_top_at": "Γ", "conduction_bottom_at": "zone-boundary point k = (0.5, 0, 0)", "least_direct_gap_eV": 5.43, "least_direct_gap_at": "Γ", "band_gap_with_spin_orbit_eV": 5.39}, "structure": {"cell": {"a": 6.209, "b": 9.784, "c": 10.804, "beta": 118.93}, "sites": [["C", "4e", 0.0493, 0.0977, 0.1086], ["C", "4e", 0.1136, 0.7376, 0.2568], ["C", "4e", 0.1097, 0.2025, 0.2252], ["C", "4e", 0.1896, 0.5529, 0.4825], ["C", "4e", 0.2016, 0.1655, 0.689], ["C", "4e", 0.2368, 0.0426, 0.0879], ["C", "4e", 0.312, 0.1469, 0.3672], ["H", "4e", 0.0608, 0.6883, 0.6715], ["H", "4e", 0.0634, 0.1248, 0.5868], ["H", "4e", 0.1845, 0.6469, 0.2292], ["H", "4e", 0.2383, 0.0886, 0.7702], ["H", "4e", 0.2621, 0.7173, 0.8526], ["H", "4e", 0.255, 0.051, 0.3945], ["H", "4e", 0.3433, 0.5928, 0.4726], ["H", "4e", 0.3714, 0.1826, 0.6844], ["H", "4e", 0.3477, 0.221, 0.4506], ["H", "4e", 0.4255, 0.0742, 0.156], ["H", "4e", 0.4845, 0.1289, 0.3658]], "relaxed_in": "r²SCAN+rVV10", "starting_structure": "a measured one from the Crystallography Open Database"}, "ground_state": {"method": "r²SCAN+rVV10", "program": "dft", "energy_above_hull_meV_per_atom": 66, "band_gap_eV": 4.59, "magnetic_order": "none"}, "notes_on_the_results": {"notes": ["Spin–orbit coupling doesn't change the gap in r²SCAN on this structure, and so is taken not to change HSE06's.", "The remaining notes are on the crystal's structure and ground state.", "Its volume ends 7% smaller than in the measured structure from which it began. The calculation leaves out thermal and zero-point expansion."]}, "run_times": {"this_property": ["HSE06 single point with band energies (72 atoms, 12 k-points, bands at 8 k-points): 32 s on 16 vCPUs (AMD EPYC).", "r²SCAN single point, 2 runs (72 atoms): 7 s (20 k-points) and 14 s (72 k-points) on 16 vCPUs (AMD EPYC).", "r²SCAN single point with band energies, 3 runs (72 atoms, 20 k-points): from 8 s (bands at 35 k-points) to 21 s (bands at 74 k-points) on 16 vCPUs (AMD EPYC), summing to 38 s.", "r²SCAN+SOC single point with band energies (72 atoms, 20 k-points, with a search for the band edges over many further k-points): 19 s on 16 vCPUs (AMD EPYC).", "Together these used 29 vCPU-minutes.", "Of these, the runs added for a study of the band edges with spin–orbit coupling (methods run: r²SCAN, r²SCAN+SOC) used 21 vCPU-minutes.", "A calculation may also rest on runs that weren't added for it."]}}